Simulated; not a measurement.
{"series": "Core levels after adsorption of BMe3 on hydroxylated crystalline oxides", "what_changes": "the oxide", "about": "These values are gathered from the members' own records, and the series may have further members that aren't given here. A pair of members is compared in the methods that have both. The methods disagree on it if two put it in opposite orders, each by more than any stated margin, and it's otherwise too close to tell if one is within that margin. Signs are counted likewise. A percentage is null where the mean size is within the margin. Agreement between methods doesn't show that they're right.", "quantities": [{"quantity": "B 1s binding energy from the clean face's vacuum level, in eV", "methods_and_checks": ["Plane-wave PAW DFT in VASP 6.6.1, as the difference of total energies with and without a core hole, corrected on a surface for the hole's periodic images. Each functional takes the same structure, which r²SCAN+rVV10 in our DFT code relaxed, mostly from a learned potential's proposal. Each element's binding energies are tied to one measured line, so the functionals' agreement on their size shows little, and it's their changes between members that test them. The runs have a frozen core, and on our test molecules r²SCAN's 2p shifts of Al, Si, P and S were on average 6 to 7% larger than all-electron PySCF's, by up to 0.6 eV, and some metals' were off by as large a share or more. A small shift whose initial- and final-state parts nearly cancel can be off by a larger one. A member with unlike atoms of an element gives the sort that its note names. Unless the quantity names an element, that atom can be of another element from one member to the next, as the one that binds comes first. Outside metals each face has its own zero, its vacuum level, so a change of binding energy between faces includes that of their potentials, and spectra wouldn't show it as it stands. Members can differ in their site and coverage, and their own records have the known errors."], "members": [{"member": "hydroxylated α-Al₂O₃(0001), with 15.3 bridging OH per nm²", "note": "1s of B in BMe3, bonded to 3 C, and to O of the surface; its sort is unchecked against measurements", "r²SCAN": 193.49, "HSE06": 193.34, "PBEsol": 193.71}, {"member": "hydroxylated monoclinic HfO₂(-111), with 2.3 terminal OH and 2.3 bridging OH per nm²", "note": "1s of B in BMe3, bonded to 3 C, and to O of the surface; its sort is unchecked against measurements", "r²SCAN": 193.54, "HSE06": 193.4, "PBEsol": 193.76}], "agreement": {"margin": 0.1, "all methods": {"on_each_member's_sign": {"agree": 2, "disagree": 0}, "on_each_pair's_order": {"agree": 0, "disagree": 0, "too_close_to_tell": 1}}, "HSE06 against r²SCAN": {"on_each_member's_sign": {"agree": 2, "disagree": 0}, "on_each_pair's_order": {"agree": 0, "disagree": 0, "too_close_to_tell": 1}, "mean_difference": -0.145, "mean_absolute_difference_as_percent_of_the_mean_size": 0.1, "mean_absolute_difference_in_changes_between_members_as_percent_of_their_mean_size": null}, "PBEsol against r²SCAN": {"on_each_member's_sign": {"agree": 2, "disagree": 0}, "on_each_pair's_order": {"agree": 0, "disagree": 0, "too_close_to_tell": 1}, "mean_difference": 0.22, "mean_absolute_difference_as_percent_of_the_mean_size": 0.1, "mean_absolute_difference_in_changes_between_members_as_percent_of_their_mean_size": null}}}, {"quantity": "shift from free BMe3's B bonded to 3 C, in eV", "methods_and_checks": ["Plane-wave PAW DFT in VASP 6.6.1, as the difference of total energies with and without a core hole, corrected on a surface for the hole's periodic images. Each functional takes the same structure, which r²SCAN+rVV10 in our DFT code relaxed, mostly from a learned potential's proposal. Each element's binding energies are tied to one measured line, so the functionals' agreement on their size shows little, and it's their changes between members that test them. The runs have a frozen core, and on our test molecules r²SCAN's 2p shifts of Al, Si, P and S were on average 6 to 7% larger than all-electron PySCF's, by up to 0.6 eV, and some metals' were off by as large a share or more. A small shift whose initial- and final-state parts nearly cancel can be off by a larger one. A member with unlike atoms of an element gives the sort that its note names. Unless the quantity names an element, that atom can be of another element from one member to the next, as the one that binds comes first. Outside metals each face has its own zero, its vacuum level, so a change of binding energy between faces includes that of their potentials, and spectra wouldn't show it as it stands. Members can differ in their site and coverage, and their own records have the known errors."], "members": [{"member": "hydroxylated α-Al₂O₃(0001), with 15.3 bridging OH per nm²", "note": "1s of B in BMe3, bonded to 3 C, and to O of the surface; counted from free BMe3's B bonded to 3 C; its sort is unchecked against measurements", "r²SCAN": -2.43, "HSE06": -2.51, "PBEsol": -2.45}, {"member": "hydroxylated monoclinic HfO₂(-111), with 2.3 terminal OH and 2.3 bridging OH per nm²", "note": "1s of B in BMe3, bonded to 3 C, and to O of the surface; counted from free BMe3's B bonded to 3 C; its sort is unchecked against measurements", "r²SCAN": -2.37, "HSE06": -2.44, "PBEsol": -2.4}], "agreement": {"margin": 0.1, "all methods": {"on_each_member's_sign": {"agree": 2, "disagree": 0}, "on_each_pair's_order": {"agree": 0, "disagree": 0, "too_close_to_tell": 1}}, "HSE06 against r²SCAN": {"on_each_member's_sign": {"agree": 2, "disagree": 0}, "on_each_pair's_order": {"agree": 0, "disagree": 0, "too_close_to_tell": 1}, "mean_difference": -0.075, "mean_absolute_difference_as_percent_of_the_mean_size": 3.1, "mean_absolute_difference_in_changes_between_members_as_percent_of_their_mean_size": null}, "PBEsol against r²SCAN": {"on_each_member's_sign": {"agree": 2, "disagree": 0}, "on_each_pair's_order": {"agree": 0, "disagree": 0, "too_close_to_tell": 1}, "mean_difference": -0.025, "mean_absolute_difference_as_percent_of_the_mean_size": 1.0, "mean_absolute_difference_in_changes_between_members_as_percent_of_their_mean_size": null}}}, {"quantity": "C 1s binding energy from the clean face's vacuum level, in eV", "methods_and_checks": ["Plane-wave PAW DFT in VASP 6.6.1, as the difference of total energies with and without a core hole, corrected on a surface for the hole's periodic images. Each functional takes the same structure, which r²SCAN+rVV10 in our DFT code relaxed, mostly from a learned potential's proposal. Each element's binding energies are tied to one measured line, so the functionals' agreement on their size shows little, and it's their changes between members that test them. The runs have a frozen core, and on our test molecules r²SCAN's 2p shifts of Al, Si, P and S were on average 6 to 7% larger than all-electron PySCF's, by up to 0.6 eV, and some metals' were off by as large a share or more. A small shift whose initial- and final-state parts nearly cancel can be off by a larger one. A member with unlike atoms of an element gives the sort that its note names. Unless the quantity names an element, that atom can be of another element from one member to the next, as the one that binds comes first. Outside metals each face has its own zero, its vacuum level, so a change of binding energy between faces includes that of their potentials, and spectra wouldn't show it as it stands. Members can differ in their site and coverage, and their own records have the known errors."], "members": [{"member": "hydroxylated α-Al₂O₃(0001), with 15.3 bridging OH per nm²", "note": "1s of C in BMe3, bonded to 3 H and B; its sort is unchecked against measurements", "r²SCAN": 287.91, "HSE06": 287.9, "PBEsol": 287.97}, {"member": "hydroxylated monoclinic HfO₂(-111), with 2.3 terminal OH and 2.3 bridging OH per nm²", "note": "1s of C in BMe3, bonded to 3 H and B, and to Hf of the surface; its sort is unchecked against measurements", "r²SCAN": 288.14, "HSE06": 288.17, "PBEsol": 288.17}], "agreement": {"margin": 0.1, "all methods": {"on_each_member's_sign": {"agree": 2, "disagree": 0}, "on_each_pair's_order": {"agree": 1, "disagree": 0}}, "HSE06 against r²SCAN": {"on_each_member's_sign": {"agree": 2, "disagree": 0}, "on_each_pair's_order": {"agree": 1, "disagree": 0}, "mean_difference": 0.01, "mean_absolute_difference_as_percent_of_the_mean_size": 0.0, "mean_absolute_difference_in_changes_between_members_as_percent_of_their_mean_size": 17.4}, "PBEsol against r²SCAN": {"on_each_member's_sign": {"agree": 2, "disagree": 0}, "on_each_pair's_order": {"agree": 1, "disagree": 0}, "mean_difference": 0.045, "mean_absolute_difference_as_percent_of_the_mean_size": 0.0, "mean_absolute_difference_in_changes_between_members_as_percent_of_their_mean_size": 13.0}}}, {"quantity": "shift from free BMe3's C bonded to 3 H and B, in eV", "methods_and_checks": ["Plane-wave PAW DFT in VASP 6.6.1, as the difference of total energies with and without a core hole, corrected on a surface for the hole's periodic images. Each functional takes the same structure, which r²SCAN+rVV10 in our DFT code relaxed, mostly from a learned potential's proposal. Each element's binding energies are tied to one measured line, so the functionals' agreement on their size shows little, and it's their changes between members that test them. The runs have a frozen core, and on our test molecules r²SCAN's 2p shifts of Al, Si, P and S were on average 6 to 7% larger than all-electron PySCF's, by up to 0.6 eV, and some metals' were off by as large a share or more. A small shift whose initial- and final-state parts nearly cancel can be off by a larger one. A member with unlike atoms of an element gives the sort that its note names. Unless the quantity names an element, that atom can be of another element from one member to the next, as the one that binds comes first. Outside metals each face has its own zero, its vacuum level, so a change of binding energy between faces includes that of their potentials, and spectra wouldn't show it as it stands. Members can differ in their site and coverage, and their own records have the known errors."], "members": [{"member": "hydroxylated α-Al₂O₃(0001), with 15.3 bridging OH per nm²", "note": "1s of C in BMe3, bonded to 3 H and B; counted from free BMe3's C bonded to 3 H and B; its sort is unchecked against measurements", "r²SCAN": -1.98, "HSE06": -2.01, "PBEsol": -1.98}, {"member": "hydroxylated monoclinic HfO₂(-111), with 2.3 terminal OH and 2.3 bridging OH per nm²", "note": "1s of C in BMe3, bonded to 3 H and B, and to Hf of the surface; counted from free BMe3's C bonded to 3 H and B; its sort is unchecked against measurements", "r²SCAN": -1.75, "HSE06": -1.74, "PBEsol": -1.78}], "agreement": {"margin": 0.1, "all methods": {"on_each_member's_sign": {"agree": 2, "disagree": 0}, "on_each_pair's_order": {"agree": 1, "disagree": 0}}, "HSE06 against r²SCAN": {"on_each_member's_sign": {"agree": 2, "disagree": 0}, "on_each_pair's_order": {"agree": 1, "disagree": 0}, "mean_difference": -0.01, "mean_absolute_difference_as_percent_of_the_mean_size": 1.1, "mean_absolute_difference_in_changes_between_members_as_percent_of_their_mean_size": 17.4}, "PBEsol against r²SCAN": {"on_each_member's_sign": {"agree": 2, "disagree": 0}, "on_each_pair's_order": {"agree": 1, "disagree": 0}, "mean_difference": -0.015, "mean_absolute_difference_as_percent_of_the_mean_size": 0.8, "mean_absolute_difference_in_changes_between_members_as_percent_of_their_mean_size": 13.0}}}, {"quantity": "shift from the substrate's own line, of a surface atom that the species has changed, in eV", "methods_and_checks": ["Plane-wave PAW DFT in VASP 6.6.1, as the difference of total energies with and without a core hole, corrected on a surface for the hole's periodic images. Each functional takes the same structure, which r²SCAN+rVV10 in our DFT code relaxed, mostly from a learned potential's proposal. Each element's binding energies are tied to one measured line, so the functionals' agreement on their size shows little, and it's their changes between members that test them. The runs have a frozen core, and on our test molecules r²SCAN's 2p shifts of Al, Si, P and S were on average 6 to 7% larger than all-electron PySCF's, by up to 0.6 eV, and some metals' were off by as large a share or more. A small shift whose initial- and final-state parts nearly cancel can be off by a larger one. A member with unlike atoms of an element gives the sort that its note names. Unless the quantity names an element, that atom can be of another element from one member to the next, as the one that binds comes first. Outside metals each face has its own zero, its vacuum level, so a change of binding energy between faces includes that of their potentials, and spectra wouldn't show it as it stands. Members can differ in their site and coverage, and their own records have the known errors."], "members": [{"member": "hydroxylated α-Al₂O₃(0001), with 15.3 bridging OH per nm²", "note": "1s of surface O bonded to H and Al, and to B of the species; its sort is unchecked against measurements", "r²SCAN": 1.86, "HSE06": 1.88, "PBEsol": 1.78}, {"member": "hydroxylated monoclinic HfO₂(-111), with 2.3 terminal OH and 2.3 bridging OH per nm²", "note": "4f7/2 of surface Hf bonded to 6 O and H, and to C of the species; its sort is unchecked against measurements", "r²SCAN": 0.18, "HSE06": 0.2, "PBEsol": 0.16}], "agreement": {"margin": 0.1, "all methods": {"on_each_member's_sign": {"agree": 2, "disagree": 0}, "on_each_pair's_order": {"agree": 1, "disagree": 0}}, "HSE06 against r²SCAN": {"on_each_member's_sign": {"agree": 2, "disagree": 0}, "on_each_pair's_order": {"agree": 1, "disagree": 0}, "mean_difference": 0.02, "mean_absolute_difference_as_percent_of_the_mean_size": 2.0, "mean_absolute_difference_in_changes_between_members_as_percent_of_their_mean_size": 0.0}, "PBEsol against r²SCAN": {"on_each_member's_sign": {"agree": 2, "disagree": 0}, "on_each_pair's_order": {"agree": 1, "disagree": 0}, "mean_difference": -0.05, "mean_absolute_difference_as_percent_of_the_mean_size": 4.9, "mean_absolute_difference_in_changes_between_members_as_percent_of_their_mean_size": 3.6}}}]}